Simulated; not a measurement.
{"formula": "CaCu2O4", "space_group": "Pmna", "property": "Seebeck coefficient against doping and temperature", "of": {"carriers": "electrons"}, "method": {"name": "Boltzmann equation at a constant relaxation time, on HSE06's bands with spin–orbit coupling, as our own script fitted them to its levels and r²SCAN's", "program": "The DFT code and BoltzTraP2 26.3.1", "known_error": "In our only tests with gaps over 1 eV in r²SCAN, on three oxides and TiCoSb, whose gaps reach 2.2 eV, it fell short of all 14 measured coefficients, typically by a third."}, "notes": ["BoltzTraP2 interpolated the bands from 482 k-points that symmetry leaves distinct, and misses further points near the edges by about 1 meV.", "Each mass is that of one parabolic band with as many electrons and the same conductivity or Seebeck coefficient.", "While one sign of carrier conducts, the coefficient depends on how the relaxation time changes with energy, and not on its length. The second set of values has scattering in proportion to the density of states, which in doped crystals missed measurements by more, nearly always falling short, and sometimes had the wrong sign.", "Doping only moves the Fermi level in the static crystal's bands, which is crude at 10²¹ per cm³. Phonon drag and polarons are left out, and whether the crystal can be so doped or so heated isn't calculated.", "The remaining notes are on the crystal's structure and ground state.", "In our tests on oxides and fluorides of Cu or Ag that is beyond divalent, the gap in r²SCAN was typically 45 to 65% narrower than HSE06's, which may itself be too wide."], "caution": "Some of these results are doubtful; see the notes after them.", "structure": {"cell": {"a": 5.255, "b": 3.939, "c": 8.232}, "sites": [["Ca", "2a", 0, 0, 0], ["Cu", "4h", 0, 0.3242, 0.3596], ["O", "4f", 0.2681, 0.5, 0], ["O", "4g", 0.25, 0.0998, 0.25]], "relaxed_in": "r²SCAN", "starting_structure": "a calculated one from the Alexandria database"}, "values": {"net_doping_per_cm3": [1e+18, 1e+19, 1e+20, 1e+21], "seebeck_coefficient_microvolt_per_K": {"300 K": [-701, -503, -308, -127], "600 K": [-780, -581, -384, -190], "900 K": [-816, -618, -419, -223]}, "seebeck_coefficient_with_scattering_by_density_of_states_microvolt_per_K": {"300 K": [-628, -430, -239, -94], "600 K": [-742, -544, -348, -169], "900 K": [-797, -599, -401, -212]}, "seebeck_coefficient_by_axis_microvolt_per_K": {"a": {"300 K": [-702, -504, -309, -127], "600 K": [-783, -584, -387, -194], "900 K": [-819, -620, -422, -225]}, "b": {"300 K": [-634, -436, -243, -96], "600 K": [-735, -536, -340, -156], "900 K": [-784, -586, -388, -196]}, "c": {"300 K": [-705, -507, -312, -129], "600 K": [-772, -574, -376, -179], "900 K": [-807, -609, -411, -213]}}, "conductivity_over_relaxation_time_1e18_per_ohm_m_s": {"300 K": [0.017, 0.17, 1.7, 15], "600 K": [0.014, 0.14, 1.4, 13], "900 K": [0.012, 0.12, 1.2, 12]}, "conductivity_over_relaxation_time_by_axis_1e18_per_ohm_m_s": {"a": {"300 K": [0.04, 0.39, 3.9, 35], "600 K": [0.033, 0.33, 3.2, 30], "900 K": [0.029, 0.29, 2.9, 28]}, "b": {"300 K": [0.00093, 0.0093, 0.085, 0.48], "600 K": [0.00049, 0.0048, 0.047, 0.38], "900 K": [0.00036, 0.0035, 0.035, 0.31]}, "c": {"300 K": [0.012, 0.12, 1.2, 11], "600 K": [0.0096, 0.096, 0.96, 8.8], "900 K": [0.0081, 0.081, 0.81, 7.6]}}, "fermi_level_above_the_conduction_band_bottom_eV": {"300 K": [-0.14, -0.08, -0.02, 0.06], "600 K": [-0.35, -0.23, -0.11, 0.02], "900 K": [-0.57, -0.39, -0.21, -0.02]}, "conductivity_mass_in_electron_masses": {"300 K": [1.6, 1.6, 1.6, 1.8], "600 K": [2.0, 2.0, 2.0, 2.1], "900 K": [2.3, 2.3, 2.3, 2.4]}, "seebeck_mass_in_electron_masses": {"300 K": [5.0, 5.0, 5.0, 4.9], "600 K": [4.6, 4.6, 4.6, 4.4], "900 K": [4.1, 4.1, 4.0, 3.9]}, "highest_power_factor_over_relaxation_time_1e10_W_per_m_K2_s": {"300 K": 27, "600 K": 48, "900 K": 59}, "doping_at_that_power_factor_per_cm3": {"300 K": 6e+20, "600 K": 1e+21, "900 K": 1e+21}, "seebeck_coefficient_at_that_power_factor_microvolt_per_K": {"300 K": -165, "600 K": -190, "900 K": -223}, "gap_of_these_bands_eV": 2.52}, "ground_state": {"method": "r²SCAN", "program": "dft", "energy_above_hull_meV_per_atom": 47, "magnetic_order": "none"}, "notes_on_the_results": {"notes": ["The bands are r²SCAN's, corrected by a fit to HSE06's own levels at 66 k-points. Near the edges the fit misses a point that is left out of it by about 26 meV, on average.", "The bands have a gap of 2.52 eV, against a gap of 1.15 eV in r²SCAN with spin–orbit coupling.", "Within 0.3 eV of their bottom, the conduction bands have minima at a point near k = (0.39, 0, 0) (2 valleys). Here k is in the reciprocal axes of the conventional cell. Near the valence band's top the fit misses one of HSE06's own levels by 79 meV. Valleys with a barrier of under 15 meV between them count as one.", "The values without an axis are for grains of all orientations side by side. It can conduct under 5% as well along b as it does at best, so the coefficient there is of little use.", "The highest power factor is sought among the dopings of 10¹⁷ to 10²¹ per cm³ that give the coefficient the carriers' own sign, and leave the Fermi level within 0.5 eV of the gap. At 600 and 900 K it is still rising at one of those limits.", "The remaining notes are on the crystal's structure and ground state.", "The crystal lies 47 meV per atom above another structure of this formula, one from the Materials Project in space group I4_1/a."]}, "run_times": {"this_property": ["r²SCAN+SOC single point with band energies, 10 runs (14 atoms, 48 k-points): from 9 s (bands at 12 k-points) to 53 s (bands at 89 k-points) on 16 vCPUs (Intel Xeon), summing to 5.8 min.", "Gaussian-process model of a hybrid's correction to the bands, 5 runs: 3 to 5 s each on 4 vCPUs (AMD EPYC), summing to 20 s.", "HSE06+SOC single point with band energies, 5 runs (14 atoms, 30 k-points, light settings): from 71 s to 2.1 min (both of those: bands at 12 k-points) on 16 vCPUs (Intel Xeon), summing to 7.7 min.", "BoltzTraP2, band interpolation and Boltzmann transport (14 atoms, 15 bands, 482 irreducible k-points): 19 s on 4 vCPUs (AMD EPYC).", "BoltzTraP2, band interpolation and search for valleys (14 atoms, 15 bands, 482 irreducible k-points): 13 s on 4 vCPUs (AMD EPYC).", "Together these used 3.7 vCPU-hours."]}}